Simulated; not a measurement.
{"material": "amorphous Si₈₉Al₁₁ oxide", "family": "silicate glasses and oxynitrides", "design": {"base": "Si", "second": "Al", "second_percent": 11, "third": null, "third_percent": 0, "fourth": null, "fourth_percent": 0, "nitrogen": 0}, "nominal_atomic_percent": {"Al": 3.74, "O": 66.04, "Si": 30.22}, "method": "One cell of this glass, which learned potentials quenched from the melt and DFT then relaxed. One cell's values scatter about the glass's. Springs kept the hot anions from pairing. So fast a quench leaves more disorder than a real glass has, and the composition may really crystallise or unmix. VASP then calculated the cells in r²SCAN+rVV10 at one k-point, without spin. A cell counts as relaxed if no force is over 0.15 eV/Å. A learned potential proposes how the ions follow a strain or a field, and directions in which it slides are pinned. That can leave one cell's modulus a fifth too high. The moduli are Voigt's averages, an upper bound. Neighbours are counted within 1.32 times the cation's usual distance to its three nearest anions, and their means are over the cations. The mean bond length averages each kind of bond's median. The formation energy is from the elements' crystals and molecules, whose runs had their own cutoff and k-meshes, with no correction. The electrons' responses are plain r²SCAN's. The spectrum is of independent electrons on a finer mesh, with the empty bands raised by HSE06's shift. Tauc's line is fitted where α is 30,000 to 200,000 per cm, and no gap is given where it ends well below the cells' lowest transitions. The index is at 633 nm, from ε∞ in a finite field, with that spectrum's dispersion.", "check_against_measurements": {"summary": "Against measurements on dense films and bulk glasses of oxides and oxynitrides, this method's mean error, and its root-mean-square error in a change, were: density 1% low and 5% (45 cases); Young's modulus 18% low and 21% (29 cases); index 1% high and 3% (34 cases); dielectric constant κ 3% low and 37% (76 cases); Tauc gap 13% low and 23% (31 cases, and 1 with no value). Over amorphous materials of all sorts, they were 1% high and 2% for 50 bond lengths, and 1% high and 13% for 53 coordination numbers. No formation energy or thermal conductivity was compared.", "properties": {"density": {"bar": "met", "least_change_taken_as_resolved": "12%"}, "Young's modulus": {"bar": "missed, with an error in a change of 21% (23% among films), against a bar of 11% and 64% for predicting no change", "least_change_taken_as_resolved": "26%"}, "refractive index": {"bar": "missed, with an error in a change of 4.1% among films, against a bar of 3.5% and 19% for predicting no change", "least_change_taken_as_resolved": "7%"}, "dielectric constant κ": {"bar": "missed, with an error in a change of 37% (45% among films), against a bar of 15% and 90% for predicting no change", "least_change_taken_as_resolved": "45%"}, "Tauc gap": {"bar": "missed, with an error in a change of 23%, against a bar of 9% and 39% for predicting no change", "least_change_taken_as_resolved": "26%"}, "mean bond length": {"bar": "missed, with an error in a change of 2.7% among films, against a bar of 2% and 22% for predicting no change", "least_change_taken_as_resolved": "4%"}, "mean coordination number": {"bar": "missed, with an error in a change of 13% (15% among films), against a bar of 10% and 69% for predicting no change", "least_change_taken_as_resolved": "17%"}}}, "atoms_in_the_cell": {"Al": 4, "O": 68, "Si": 31}, "density_g_per_cm3": 2.26, "youngs_modulus_gpa": 75.509, "mean_coordination": 4.0, "mean_bond_length_angstrom": 1.631, "formation_energy_ev_per_atom": -2.983, "static_dielectric_constant": 4.006, "refractive_index": 1.476, "tauc_gap_ev": 7.463, "bulk_modulus_gpa": 42.733, "shear_modulus_gpa": 31.319, "electronic_dielectric_constant": 2.155, "hse06_gap_between_levels_at_gamma_ev": 6.399, "failures": [], "structure_from_the_learned_potential": {"cubic_cell_side_angstrom": 11.507, "positions_angstrom": {"Al": [[8.146, 10.727, 2.566], [6.924, 1.911, 4.406], [1.661, 1.465, 1.999], [10.579, 5.957, 8.07]], "O": [[8.895, 5.389, 4.176], [2.379, 2.749, 1.094], [3.998, 8.427, 3.873], [11.434, 10.427, 3.793], [7.621, 2.399, 9.711], [2.867, 4.627, 10.883], [5.068, 6.036, 10.675], [8.949, 9.488, 3.446], [10.964, 7.806, 3.642], [7.24, 10.067, 1.257], [11.376, 1.895, 1.486], [5.264, 5.84, 7.752], [0.803, 11.099, 8.692], [7.65, 6.346, 11.228], [11.107, 11.391, 11.132], [9.666, 4.059, 1.979], [4.84, 4.366, 1.171], [2.739, 5.181, 7.722], [5.21, 10.894, 5.799], [1.665, 7.957, 5.028], [5.357, 2.578, 4.049], [9.297, 4.368, 10.324], [8.182, 7.449, 5.803], [4.364, 4.139, 5.956], [7.185, 5.042, 6.113], [1.069, 1.917, 7.658], [1.383, 1.182, 3.67], [9.628, 5.5, 6.765], [7.102, 1.195, 6.002], [6.068, 8.443, 11.045], [3.455, 9.152, 6.504], [2.548, 10.45, 3.832], [3.68, 9.628, 1.396], [7.224, 4.655, 2.239], [7.079, 0.037, 3.852], [1.105, 2.829, 10.156], [6.692, 10.828, 10.278], [2.884, 3.735, 3.887], [3.096, 0.139, 7.375], [1.407, 5.934, 3.368], [1.755, 8.328, 2.436], [3.764, 6.662, 5.776], [5.834, 6.745, 1.589], [10.152, 9.206, 5.743], [8.573, 9.021, 10.646], [9.403, 0.155, 1.779], [8.25, 2.818, 3.829], [5.364, 1.167, 9.048], [11.01, 9.117, 9.742], [0.413, 4.351, 0.646], [5.05, 5.183, 3.651], [4.97, 10.201, 8.385], [7.583, 5.488, 8.725], [0.217, 4.387, 8.18], [1.796, 9.842, 10.814], [1.137, 4.686, 5.662], [9.702, 6.782, 9.497], [5.209, 3.436, 10.28], [8.965, 8.748, 8.005], [9.461, 1.936, 11.384], [6.197, 3.385, 7.857], [10.253, 2.393, 8.939], [0.353, 3.638, 3.299], [0.999, 11.367, 5.954], [4.088, 11.103, 10.766], [7.631, 10.002, 6.127], [2.117, 0.107, 1.097], [0.526, 6.677, 7.49]], "Si": [[0.306, 2.805, 8.759], [8.462, 5.707, 10.03], [1.028, 7.479, 3.605], [6.575, 4.918, 7.593], [8.501, 4.213, 3.112], [1.725, 3.631, 11.453], [4.442, 3.841, 4.363], [1.214, 11.253, 4.335], [0.445, 10.4, 10.122], [4.469, 4.591, 11.121], [1.254, 5.287, 7.148], [1.478, 4.49, 4.079], [6.085, 2.574, 9.236], [6.778, 11.213, 5.508], [9.132, 2.747, 10.065], [6.122, 6.926, 0.01], [3.261, 8.105, 5.302], [10.361, 9.258, 4.117], [2.937, 10.554, 0.259], [5.733, 5.241, 2.208], [4.194, 10.498, 6.992], [3.035, 9.256, 2.833], [8.519, 5.865, 5.671], [10.305, 0.835, 0.693], [8.724, 8.858, 6.39], [4.036, 5.471, 6.794], [11.166, 3.559, 1.851], [7.162, 9.632, 11.257], [9.545, 8.548, 9.479], [5.247, 11.179, 9.646], [1.489, 0.343, 7.412]]}}, "structure_relaxed_by_dft": {"cubic_cell_side_angstrom": 11.493, "positions_angstrom": {"Al": [[8.131, 10.715, 2.569], [6.919, 1.907, 4.396], [1.663, 1.46, 1.991], [10.586, 5.969, 8.057]], "O": [[8.89, 5.394, 4.155], [2.372, 2.749, 1.091], [3.986, 8.398, 3.883], [11.426, 10.401, 3.783], [7.603, 2.399, 9.704], [2.849, 4.628, 10.858], [5.049, 6.049, 10.662], [8.929, 9.482, 3.456], [10.938, 7.786, 3.623], [7.228, 10.061, 1.257], [11.368, 1.885, 1.485], [5.268, 5.845, 7.731], [0.812, 11.1, 8.693], [7.632, 6.341, 11.209], [11.102, 11.373, 11.123], [9.647, 4.044, 1.967], [4.817, 4.386, 1.172], [2.745, 5.113, 7.738], [5.204, 10.875, 5.789], [1.642, 7.963, 5.016], [5.357, 2.574, 4.033], [9.29, 4.359, 10.315], [8.148, 7.453, 5.774], [4.37, 4.124, 5.951], [7.191, 5.032, 6.098], [1.073, 1.922, 7.638], [1.379, 1.178, 3.661], [9.635, 5.537, 6.742], [7.086, 1.207, 6.0], [6.058, 8.449, 11.018], [3.451, 9.131, 6.505], [2.553, 10.437, 3.838], [3.693, 9.611, 1.402], [7.206, 4.655, 2.233], [7.076, 0.046, 3.851], [1.093, 2.81, 10.142], [6.698, 10.834, 10.262], [2.887, 3.728, 3.875], [3.096, 0.138, 7.362], [1.414, 5.924, 3.367], [1.754, 8.321, 2.429], [3.694, 6.628, 5.792], [5.827, 6.76, 1.592], [10.146, 9.181, 5.737], [8.565, 9.016, 10.632], [9.392, 0.148, 1.783], [8.241, 2.819, 3.826], [5.34, 1.175, 9.043], [11.004, 9.104, 9.72], [0.403, 4.341, 0.639], [5.045, 5.189, 3.658], [4.974, 10.184, 8.374], [7.588, 5.481, 8.707], [0.204, 4.376, 8.174], [1.801, 9.817, 10.808], [1.144, 4.662, 5.662], [9.7, 6.775, 9.489], [5.199, 3.449, 10.27], [8.953, 8.72, 7.994], [9.45, 1.932, 11.378], [6.184, 3.384, 7.844], [10.231, 2.373, 8.924], [0.346, 3.633, 3.297], [0.993, 11.346, 5.95], [4.091, 11.081, 10.754], [7.633, 10.01, 6.135], [2.13, 0.104, 1.099], [0.56, 6.665, 7.486]], "Si": [[0.295, 2.795, 8.743], [8.458, 5.7, 10.021], [1.02, 7.467, 3.592], [6.576, 4.913, 7.578], [8.487, 4.213, 3.099], [1.715, 3.625, 11.429], [4.441, 3.836, 4.356], [1.212, 11.236, 4.333], [0.454, 10.384, 10.112], [4.45, 4.603, 11.104], [1.266, 5.261, 7.149], [1.478, 4.478, 4.077], [6.068, 2.578, 9.227], [6.77, 11.207, 5.507], [9.116, 2.739, 10.055], [6.108, 6.933, 0.007], [3.237, 8.084, 5.309], [10.348, 9.238, 4.111], [2.944, 10.529, 0.262], [5.72, 5.254, 2.207], [4.19, 10.48, 6.985], [3.039, 9.242, 2.838], [8.513, 5.872, 5.651], [10.296, 0.827, 0.694], [8.71, 8.847, 6.381], [4.027, 5.444, 6.8], [11.148, 3.548, 1.846], [7.157, 9.632, 11.239], [9.537, 8.537, 9.469], [5.247, 11.169, 9.632], [1.488, 0.346, 7.403]]}}, "run_times": ["melt and quench on the learned potential PET-MAD-S 1.6 (with VASP's single points, to correct its pressure), 6 runs (98 to 103 atoms): 4,663 to 6,775 s each on 4 vCPUs (AMD EPYC).", "r²SCAN+rVV10 relaxation in VASP, 6 runs (98 to 103 atoms): 237 to 446 s each on 16 vCPUs (AMD EPYC, Intel Xeon).", "r²SCAN response to a field in VASP, 4 runs (100 to 103 atoms): 1,268 to 1,413 s each on 16 vCPUs (AMD EPYC).", "r²SCAN+rVV10 force constants in VASP, 4 runs (100 to 103 atoms): 339 to 632 s each on 16 vCPUs (AMD EPYC, Intel Xeon).", "r²SCAN+rVV10 elastic constants in VASP, 6 runs (98 to 103 atoms): 578 to 935 s each on 16 vCPUs (AMD EPYC, Intel Xeon).", "HSE06 levels in VASP, 4 runs (100 to 103 atoms): 115 to 223 s each on 16 vCPUs (AMD EPYC).", "r²SCAN optical spectrum in VASP, 4 runs (100 to 103 atoms): 411 to 864 s each on 16 vCPUs (AMD EPYC, Intel Xeon).", "r²SCAN response to a field in VASP (again, by damped steps, as the Born charges had missed their sum rule), 3 runs (100 to 103 atoms): 1,485 to 2,668 s each on 16 vCPUs (AMD EPYC)."]}